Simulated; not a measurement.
{"formula": "NiP2", "space_group": "C2/c", "property": "an insulator's band gap by Slater's half-occupation idea, a semilocal stand-in for GW", "method": {"name": "the DFT-1/2 method, starting from the crystal as relaxed in r²SCAN", "program": "VASP 6.6.1; Quantum ESPRESSO 7.5 for the free atoms' tabulated potentials", "run_in": "PBEsol-1/2", "in_general": "Ferreira, Marques and Teles's method (2008) adds to PBEsol the change in an atom's potential on losing half an electron, cut off to give the widest gap. It is self-consistent, without spin–orbit coupling. Against Tran and Blaha's measured gaps (2017), ours average 0.3 eV too wide for 32 semiconductors (at worst 1.0), and too narrow for five wide-gap oxides (0.5), seven wide-gap halides (1.0), and copper(I) oxide and halides (0.9). Quantum ESPRESSO's atomic code gives that change in the potential, and VASP the levels. Our own scripts trim the change, add it to the PAW data, choose the shells and radii, and find the band edges.", "caveats": ["Its base functional and its rule for d shells were kept here partly because the alternatives overshot measured gaps further, and this crystal may have been among those compared."]}, "caution": "Some of these results are doubtful; see the notes after them.", "structure": {"cell": {"a": 6.472, "b": 5.574, "c": 5.596, "beta": 119.16}, "sites": [["Ni", "4c", 0.25, 0.25, 0], ["P", "8f", 0.1953, 0.115, 0.3332]], "relaxed_in": "r²SCAN", "starting_structure": "a measured one from the Crystallography Open Database"}, "values": {"band_gap_in_PBEsol-1/2_in_eV": 1.07, "excess_of_the_least_direct_gap_over_the_band_gap_in_PBEsol-1/2_in_eV": 0.06}, "notes_on_the_results": {"notes": ["Band gap in PBEsol-1/2, by VASP, on the structure that r²SCAN gave: 1.07 eV, indirect, from a point near k = (0.4, 0.4, −0.42) to a point near k = (0.18, 0, 0.09). The least direct gap is 1.13 eV, at a point near k = (0.5, 0, −0.62). Here k is in the reciprocal axes of the conventional cell.", "In plain PBEsol, the valence top's projection on the atoms' orbitals is 82% Ni d and 11% P p. P 3p came to hold a quarter of it once another shell had been corrected. Half an electron was taken from Ni 3d. A quarter of an electron was taken from P 3p, since its atoms are bonded to corrected atoms and share the hole with them.", "The radii were scanned on a coarser k-mesh, where plain PBEsol gives a gap of 0.32 eV. With Ni 3d's potential cut off at 1.54, 1.80 and 2.11 Å, the gap is 0.83, 1.07 and 0.96 eV, against 0.33 without it, so 1.86 Å was taken, at the peak of a curve through those. With P 3p's potential cut off at 1.30, 1.52 and 1.78 Å, the gap is 1.04, 1.08 and 1.02 eV, against 0.81 without it, so 1.50 Å was taken, at the peak of a curve through those.", "With the correction, the projection is 56% Ni d and 31% P p at the valence top, and 68% Ni d, 17% P p and 13% P s at the conduction bottom. Both edges have much Ni d in them. The correction lowers all of a shell's orbitals alike, so the method is unreliable for such a gap.", "Band gap in r²SCAN itself, by our DFT code in the ground state: 0.49 eV, indirect, from a point near k = (0.45, 0.22, −0.44) to a point near k = (0.5, 0, −0.62)."], "on_the_method": {"caveats": ["With the correction, the projection is 56% Ni d and 31% P p at the valence top, and 68% Ni d, 17% P p and 13% P s at the conduction bottom. Both edges have much Ni d in them. The correction lowers all of a shell's orbitals alike, so the method is unreliable for such a gap."]}}, "run_times": {"this_calculation": ["VASP, PBEsol-1/2 ground state and band-edge search, with the coarser runs that choose the correction (6 atoms, 216 k-points): 8.7 min on 16 vCPUs (AMD EPYC)."]}}